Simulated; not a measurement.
{"formula": "Bi6CdO4(PO4)4", "space_group": "P-1", "property": "relaxed structure and formation energy", "method": {"name": "r²SCAN", "program": "dft", "known_error": "On oxides and halides in our tests, it missed measured formation enthalpies by 0.07 eV per atom and volumes by 1% on average. Its competing phases and elements may have used any of our builds. Put on one zero, their energies agreed within 0.13 meV per atom in nine of ten, but about one magnetic run in fifty ended in another state."}, "notes": ["A learned potential took the relaxation's first steps, and DFT finished it. No distortion of lower symmetry was looked for, except any that an order of spins or orbitals brings, so the crystal may be unstable against one.", "The values with spin–orbit coupling rest on a further run, with no atom moved. All the others leave it out. In our tests on four compounds of Pb, formation energies lay 0.12 eV per atom below measured enthalpies on average without the coupling, and 0.03 below with it.", "The hull is built from a list of measured and predicted phases of these elements, in the same method. Most of those were relaxed by a learned potential and then loosely by DFT, which in a few left the potential's cell as it was.", "Without spin–orbit coupling, which lowers free atoms of Tl, Pb, Bi and Po, the cohesive energy is too high.", "A label such as Bi1 counts that element's sites, in the structure's order.", "Our list of phases has no other structure of this formula, so none was compared.", "With spin–orbit coupling a gap in r²SCAN is usually too narrow, so it needn't be nearer the real one than the gap without."], "structure": {"cell": {"a": 6.895, "b": 7.55, "c": 9.242, "alpha": 106.67, "beta": 94.27, "gamma": 112.28}, "sites": [["Bi", "2i", 0.1872, 0.6987, 0.6762], ["Bi", "2i", 0.3398, 0.1351, 0.5114], ["Bi", "2i", 0.4313, 0.7863, 0.0814], ["Cd", "1a", 0, 0, 0], ["P", "2i", 0.0553, 0.2655, 0.7649], ["P", "2i", 0.3396, 0.3889, 0.2496], ["O", "2i", 0.0575, 0.8008, 0.4055], ["O", "2i", 0.1009, 0.8312, 0.1397], ["O", "2i", 0.1205, 0.2382, 0.2636], ["O", "2i", 0.1486, 0.5003, 0.8347], ["O", "2i", 0.2335, 0.1883, 0.7602], ["O", "2i", 0.3205, 0.9088, 0.901], ["O", "2i", 0.3494, 0.3187, 0.0778], ["O", "2i", 0.3539, 0.6068, 0.307], ["O", "2i", 0.4471, 0.97, 0.6339], ["O", "2i", 0.4777, 0.62, 0.6495]], "relaxed_in": "r²SCAN", "before_relaxation": {"source": "a guess, made by putting other elements into another crystal's structure, and relaxing or resizing it with learned potentials", "space_group": "P-1", "cell": {"a": 6.917, "b": 7.598, "c": 9.248, "alpha": 106.91, "beta": 93.98, "gamma": 112.31}, "sites": [["Bi", "2i", 0.1911, 0.6953, 0.6753], ["Bi", "2i", 0.3379, 0.1335, 0.5134], ["Bi", "2i", 0.4308, 0.7877, 0.0802], ["Cd", "1a", 0, 0, 0], ["P", "2i", 0.0545, 0.2638, 0.7661], ["P", "2i", 0.3372, 0.3872, 0.2495], ["O", "2i", 0.06, 0.8007, 0.4032], ["O", "2i", 0.1012, 0.8301, 0.1372], ["O", "2i", 0.1163, 0.2426, 0.2645], ["O", "2i", 0.1528, 0.4977, 0.8349], ["O", "2i", 0.2284, 0.182, 0.7595], ["O", "2i", 0.3238, 0.9049, 0.8995], ["O", "2i", 0.3455, 0.3098, 0.0772], ["O", "2i", 0.3586, 0.6062, 0.3032], ["O", "2i", 0.4464, 0.9685, 0.6328], ["O", "2i", 0.4835, 0.6242, 0.6493]]}}, "values": {"formation_energy_eV_per_atom": -1.943, "energy_above_hull_meV_per_atom": 0, "cohesive_energy_eV_per_atom": 4.69, "band_gap_eV": 4.09, "gap_is_direct": false, "least_direct_gap_eV": 4.2, "density_g_per_cm3": 7.2, "volume_Å3_per_atom": 13.46, "magnetic_order": "none", "formation_energy_with_spin_orbit_eV_per_atom": -1.845, "band_gap_with_spin_orbit_eV": 3.54, "least_direct_gap_with_spin_orbit_eV": 3.66, "dimensions_of_bonding": 3, "is_polar": false, "nearest_neighbours_Å": {"P–O": 1.54, "Bi–O": 2.1, "Cd–O": 2.29}, "neighbours": {"Bi1": "6 O (5 at 2.10 to 2.41 and 1 at 2.99 Å) [1 more O at 3.32 Å]", "Bi2": "6 O at 2.18 to 2.70 Å [2 more O at 3.07 to 3.09 Å]", "Bi3": "8 O at 2.24 to 2.78 Å", "Cd": "8 O at 2.29 to 2.70 Å [distorted CdO₈ cube; 2 more O at 3.18 Å]", "P1 and P2": "4 O at 1.54 to 1.55 Å", "O1": "1 P at 1.55 Å and 3 Bi (1 at 2.39, 1 at 2.99 and 1 at 3.07 Å)", "O2, O3 and O7": "1 P at 1.54 to 1.55 Å, 1 Cd at 2.29 to 2.54 Å and 1 Bi at 2.38 to 2.50 Å", "O4, O8 and O10": "1 P at 1.54 to 1.55 Å and 2 Bi (1 at 2.31 to 2.36 and 1 at 2.64 to 2.78 Å)", "O5": "1 P at 1.54 Å and 2 Bi at 2.44 and 2.55 Å", "O6": "3 Bi (1 at 2.10, 1 at 2.24 and 1 at 2.33 Å) and 1 Cd at 2.70 Å", "O9": "4 Bi (3 at 2.18 to 2.31 and 1 at 2.60 Å)"}, "shortest_distances_of_other_pairs_Å": {"Bi–Bi": 3.51, "Bi–Cd": 3.83}, "lowest_mixture_of_other_formulas": [{"formula": "BiPO4", "space_group": "P2_1/c", "share_of_atoms": 0.532, "formation_energy_eV_per_atom": -2.089, "structure_is_from": "the Materials Project"}, {"formula": "Bi6CdO7(PO4)2", "space_group": "C2", "share_of_atoms": 0.387, "formation_energy_eV_per_atom": -1.707, "structure_is_by_analogy": true}, {"formula": "BiCd2O2(PO4)", "space_group": "Cmc2_1", "share_of_atoms": 0.081, "formation_energy_eV_per_atom": -1.801, "structure_is_by_analogy": true}], "energy_above_that_mixture_meV_per_atom": -25}, "notes_on_the_results": {"notes": ["Through its 6 O, Bi1 shares edges with 4 Bi and 1 Cd, and corners with 4 P. Through its 6 O, Bi2 shares a face with 1 Bi, edges with 3 Bi, and corners with 1 Bi (Bi–O–Bi 126°) and 4 P. Through its 8 O, Bi3 shares a face with 1 Bi, edges with 3 Bi and 2 Cd, and corners with 1 Bi and 5 P. Through its 8 O, Cd shares edges with 6 Bi and 2 P, and corners with 2 P. Through its 4 O, P1 shares corners with 7 Bi and 1 Cd. Through its 4 O, P2 shares an edge with 1 Cd, and corners with 6 Bi.", "The formation energy is relative to rhombohedral Bi, hcp Cd, black P (measured enthalpies usually start from red P or else from white P, which lies higher) and O₂ molecules.", "The relaxed crystal is itself among the listed phases, one built by analogy with a form of CaBi₆P₄O₂₀.", "No moments survive from a start with parallel spins.", "The band gap is indirect, from the zone-boundary point k = (0, 0.5, 0) to the zone-boundary point k = (0.5, −0.5, 0). The least direct gap lies at a point near k = (−0.33, 0.26, 0.08). Here k is in the reciprocal axes of the conventional cell.", "Without spin–orbit coupling, a wide gap in r²SCAN of an oxide of Bi is typically within about 10% of the measured edge of absorption."]}, "run_times": {"relaxation_and_ground_state": ["The learned potential PET-MAD, first guess at the structure, which DFT may not use (31 atoms): 12 s on 4 vCPUs (AMD EPYC).", "r²SCAN single point, 2 runs (31 atoms): 28 s (24 k-points, spin-polarised) and 62 s (100 k-points) on 16 vCPUs (Intel Xeon).", "r²SCAN single point (31 atoms, 18 k-points): 35 s on 4 vCPUs (Intel Xeon).", "r²SCAN relaxation (31 atoms, 24 k-points, 8 steps): 35 s on 16 vCPUs (Intel Xeon).", "r²SCAN single point with band energies, 3 runs (31 atoms, 24 k-points): from 17 s (bands at 45 k-points) to 30 s (bands at 60 k-points) on 16 vCPUs (Intel Xeon), summing to 74 s.", "r²SCAN+SOC single point with band energies, 2 runs (31 atoms, 18 k-points): 27 s (with a search for the band edges over many further k-points) and 53 s (bands at 15 k-points) on 16 vCPUs (Intel Xeon).", "Together these used 78 vCPU-minutes."]}}